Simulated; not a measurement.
{"formula": "Sb", "space_group": "I4_1/amd", "property": "electric field gradients and quadrupole couplings", "method": {"name": "r²SCAN+rVV10", "program": "dft", "known_error": "In our tests on 74 crystals, 83 quadrupole couplings of various elements lay typically 10% from the measured ones, and within 25% four times in five, though small ones can be far off."}, "notes": ["The gradients are for atoms at rest. Vzz is the tensor's principal value of largest size. A coupling is the size of eQVzz/h, for the isotope's tabulated quadrupole moment Q (Stone, IAEA, INDC(NDS)-0833, 2021).", "Spin–orbit coupling is left out, which can move the gradients at and beside Sb. In our tests it moved some heavy elements' by next to nothing, and Bi's in Bi₂Se₃ by over half."], "caution": "The crystal's structure or ground state is in some doubt; see the notes after the results.", "structure": {"origin_choice": 2, "cell": {"a": 6.025, "c": 3.158}, "sites": [["Sb", "4a", 0, 0.75, 0.125]], "relaxed_in": "r²SCAN+rVV10", "starting_structure": "a calculated one from the Alexandria database"}, "values": {"sites": {"Sb": {"Vzz_1e21_V_per_m2": 1.21, "asymmetry": 0.0, "Vzz_axis": "along c (towards a neighbouring Sb)", "isotope": "121Sb", "quadrupole_coupling_size_MHz": 15.9, "highest_NQR_line_MHz": 4.78}}}, "measured": ["Measured on Sb (R-3m): NQR frequency 21.51 MHz (for Sb, for ¹²¹Sb, at room temperature, by pulsed nuclear quadrupole resonance, on a powder).", "Measured on Sb (R-3m): quadrupole coupling 71.613 MHz (for Sb, for ¹²¹Sb, at 298 K, by nuclear quadrupole resonance, on a polycrystal)."], "ground_state": {"method": "r²SCAN+rVV10", "program": "dft", "energy_above_hull_meV_per_atom": 159, "magnetic_order": "none"}, "notes_on_the_results": {"notes": ["By Löwdin's projections, Sb's p orbital along the axis of Vzz holds 1.04 electrons, and the two across it 1.05 each on average. These counts move charge from anions to cations, so they compare only between sites with like neighbours, and to about 0.03 electron. In our tests an imbalance of under 0.2 electron followed the gradient poorly.", "The remaining notes are on the crystal's structure and ground state.", "Another structure of this formula, a measured one (COD 9009655) in space group R-3m, whose strongest bonds, judged by their lengths, form layers, lies 159 meV per atom below the crystal."]}, "run_times": {"this_property": ["r²SCAN+rVV10 single point with electric field gradients (2 atoms, 20,577 k-points): 13 s on 16 vCPUs (Intel Xeon).", "r²SCAN+rVV10 single point with electric field gradients (2 atoms, 8,232 k-points): 25 s on 4 vCPUs (Intel Xeon).", "r²SCAN+rVV10 single point (2 atoms, 3,993 k-points): 15 s on 4 vCPUs (Intel Xeon).", "Together these used 6.1 vCPU-minutes."]}}